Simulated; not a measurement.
{"formula": "V9Se8", "space_group": "P1", "property": "refractive index and optical absorption", "method": {"name": "r²SCAN by independent particles, moved to HSE06's gap, without excitons, local fields, phonons or spin–orbit coupling", "program": "dft", "known_error": "We have no test on magnets, and in our tests on 54 other crystals with direct gaps over 1.2 eV, it missed the refractive index measured below the gap by 3% on average."}, "notes": ["HSE06 can open a false gap in a magnetic chalcogenide, pnictide or intermetallic compound of V, Cr, Fe, Co or Ni that is really a metal, or make a real gap far too wide: in one of our tests three times the measured one.", "The onsets share the error of HSE06's gap. In our tests on 44 magnetic insulators of 3d metals, HSE06 missed the measured gap, mostly an edge of absorption, by 0.7 eV on average, and was usually too wide.", "The remaining notes are on the crystal's structure and ground state.", "r²SCAN can choose the wrong magnetic order, or give one to a crystal that really has none."], "caution": "Some of these results are doubtful; see the notes after them.", "structure": {"cell": {"a": 6.75, "b": 6.986, "c": 7.318, "alpha": 74.93, "beta": 74.44, "gamma": 88.69}, "sites": [["V", "1a", 0, 0, 0], ["V", "1a", 0.0105, 0.9862, 0.5021], ["V", "1a", 0.178, 0.3723, 0.862], ["V", "1a", 0.2243, 0.3824, 0.3466], ["V", "1a", 0.6702, 0.2269, 0.0262], ["V", "1a", 0.8502, 0.6155, 0.3878], ["V", "1a", 0.8457, 0.6028, 0.8821], ["V", "1a", 0.919, 0.2952, 0.6656], ["V", "1a", 0.9276, 0.3014, 0.2197], ["Se", "1a", 0.136, 0.6364, 0.5542], ["Se", "1a", 0.1389, 0.6446, 0.0562], ["Se", "1a", 0.2633, 0.1175, 0.6501], ["Se", "1a", 0.2693, 0.1106, 0.1577], ["Se", "1a", 0.5895, 0.4897, 0.7298], ["Se", "1a", 0.6051, 0.4985, 0.2244], ["Se", "1a", 0.7232, 0.9568, 0.829], ["Se", "1a", 0.7243, 0.9672, 0.3355]], "relaxed_in": "r²SCAN", "starting_structure": "a guess, made by putting other elements into another crystal's structure, and relaxing or resizing it with learned potentials"}, "values": {"refractive_index_at_long_wavelengths": 3.92, "electronic_permittivity": 15.4, "refractive_index_at_589_nm": 3.85, "refractive_index_at_589_nm_by_polarisation": {"at 12° from b": 3.79, "at 24° from a": 3.77, "at 45° from c": 4.03}, "birefringence_at_long_wavelengths": 0.753, "birefringence_at_589_nm": 0.263, "abbe_number": null, "onset_of_direct_absorption_at_1_per_μm_eV": 0.96, "onset_above_band_gap_eV": 0.16, "onset_of_direct_absorption_at_10_per_μm_eV": 1.07, "direct_absorption_at_589_nm_per_μm": 31, "efficiency_of_an_ideal_solar_cell_0.5_μm_thick_by_direct_absorption_percent": 24.0}, "ground_state": {"method": "r²SCAN", "program": "dft", "energy_above_hull_meV_per_atom": 97, "magnetic_order": "antiferromagnetic"}, "notes_on_the_results": {"notes": ["Every transition is moved up by 0.58 eV, which makes the least direct gap 0.93 eV, as in HSE06. The band gap in HSE06 is 0.80 eV, and without phonons nothing is absorbed between the two.", "The transition across r²SCAN's least direct gap is forbidden or nearly so: its Kane energy 2|p|²/m is under 0.01 eV. The first transition at that point whose mean Kane energy is 1 eV or more lies 2.74 eV higher.", "The polarisations' onsets lie close together: their spread, from where one reaches 1 per μm to where all do, is 0.07 eV.", "Up to 8 eV, the mean ε₂, smoothed, has peaks of 11 at 1.2 eV and 12 at 2.4 eV.", "Light of 589 nm lies above the direct gap, so the index there is the real part of a complex one, which we haven't tested and which can change fast with the wavelength. The mean index doesn't rise from 656 nm to 486, where it is 3.95 and 3.38, so it has no Abbe number.", "Sunlight (AM1.5G) offers 54.6 mA/cm² above the band gap of 0.80 eV, of which a film 500 nm thick on a mirror, with no reflection at its front, absorbs 50.6 by direct transitions. With only the radiative loss of a perfect absorber with that gap, a film's efficiency would be 24.0%. That is as uncertain as the absorption near the edge.", "The shift exceeds the gap that it corrects, so the strength of the absorption near the edge is uncertain. Where that absorption is strong, the index is uncertain too, even at long wavelengths. In a magnet one shift for all transitions is crude, and those within an ion's own shell, which colour many such crystals, are missing.", "The remaining notes are on the crystal's structure and ground state.", "Without a U, the gap in r²SCAN of a compound with moments on an open d shell can be several times too narrow."]}, "run_times": {"this_property": ["HSE06 single point with band energies (34 atoms, 12 k-points, bands at 5 k-points, spin-polarised): 3.4 min on 32 vCPUs (AMD EPYC).", "PBEsol+U single point, 2 runs (34 atoms, 6 k-points, spin-polarised): 24 to 25 s each on 4 vCPUs (AMD EPYC).", "PBEsol+U search for the lowest filling of the orbitals (34 atoms, 6 k-points, spin-polarised, light settings): 87 s on 16 vCPUs (AMD EPYC).", "HSE06 single point with band energies (34 atoms, 12 k-points, bands at 5 k-points, spin-polarised): 17 min on 32 vCPUs (AMD EPYC).", "r²SCAN single point with independent-particle optics, 2 runs (34 atoms, 72 k-points, spin-polarised): 6.6 min (1 k-point for the optics, 131 empty bands) and 91 min (215 empty bands) on 16 vCPUs (AMD EPYC).", "Together these used 38 vCPU-hours."]}}